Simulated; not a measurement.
{"formula": "C4H4CdN6S4", "space_group": "C2/c", "property": "refractive index and optical absorption", "method": {"name": "r²SCAN+rVV10 by independent particles, moved to HSE06's gap, without excitons, local fields, phonons or spin–orbit coupling", "program": "dft", "known_error": "In our tests on 54 crystals with direct gaps over 1.2 eV, it missed the refractive index measured below the gap by 3% on average, while Abbe numbers were about a quarter too high, and absorption near the edge was often only half the measured."}, "notes": ["Local fields would lower the index and the absorption most for light polarised perpendicular to its chains.", "The onsets share the error of HSE06's gap. In our tests on 150 semiconductors to which it gave 1 to 4 eV, HSE06 missed the measured gap by 0.3 eV on average, and was up to about 1 eV too narrow in ionic ones.", "Coordinates of k are in the reciprocal axes of the conventional cell.", "The remaining notes are on the crystal's structure and ground state.", "The gap in r²SCAN+rVV10 is typically 20 to 30% too narrow, by our tests."], "values": {"refractive_index_at_long_wavelengths": 2.0, "electronic_permittivity": 4.01, "refractive_index_at_589_nm": 2.08, "refractive_index_at_589_nm_by_polarisation": {"at 33° from a": 1.77, "at 36° from c": 2.1, "along b": 2.33}, "birefringence_at_long_wavelengths": 0.479, "birefringence_at_589_nm": 0.561, "abbe_number": 17, "onset_of_direct_absorption_at_1_per_μm_eV": 3.91, "onset_above_band_gap_eV": 0.28, "onset_of_direct_absorption_at_10_per_μm_eV": 4.12, "direct_absorption_at_589_nm_per_μm": 0, "efficiency_of_an_ideal_solar_cell_0.5_μm_thick_by_direct_absorption_percent": 0.2}, "structure": {"cell": {"a": 12.344, "b": 10.803, "c": 7.709, "beta": 93.05}, "sites": [["Cd", "4e", 0, 0.0816, 0.25], ["C", "8f", 0.1115, 0.3789, 0.6273], ["C", "8f", 0.1241, 0.1576, 0.58], ["N", "8f", 0.0543, 0.3411, 0.4874], ["N", "8f", 0.0631, 0.2169, 0.4632], ["N", "8f", 0.117, 0.4964, 0.6786], ["H", "8f", 0.0611, 0.4417, 0.1274], ["H", "8f", 0.1635, 0.4811, 0.2856], ["S", "8f", 0.1497, -0.001, 0.0668], ["S", "8f", 0.1789, 0.2578, 0.7397]], "relaxed_in": "r²SCAN+rVV10", "starting_structure": "a measured one from the Crystallography Open Database"}, "ground_state": {"method": "r²SCAN+rVV10", "program": "dft", "energy_above_hull_meV_per_atom": 215, "magnetic_order": "none"}, "notes_on_the_results": {"notes": ["Every transition is moved up by 0.80 eV, which makes the least direct gap 3.74 eV, as in HSE06. The band gap in HSE06 is 3.63 eV, and without phonons nothing is absorbed between the two.", "The transition across r²SCAN+rVV10's least direct gap, at a point near k = (0.45, 0.22, −0.46), is forbidden or nearly so: its Kane energy 2|p|²/m is under 0.01 eV. The first transition at that point whose mean Kane energy is 1 eV or more lies 0.48 eV higher.", "Some polarisation reaches 1 per μm at 3.88 eV, and at 4.18 eV all of them do, a spread of 0.30 eV. The first polarisation lies along b and the last at 31° from a, 90° apart.", "Up to 11 eV, the mean ε₂, smoothed by 0.1 eV, has peaks of 6.2 at 4.3 eV and 4.5 at 7.2 eV."]}, "run_times": {"this_property": ["HSE06 single point with band energies (38 atoms, 3×3×3 k-mesh, bands at 7 k-points): 40 s on 32 vCPUs (Intel Xeon).", "r²SCAN+rVV10 single point with independent-particle optics (38 atoms, 36 k-points, 205 bands, k·p interpolation between the k-points): 39 s on 16 vCPUs (AMD EPYC).", "r²SCAN+rVV10 single point with independent-particle optics (38 atoms, 36 k-points, 1 k-point for the optics, 59 empty bands): 23 s on 16 vCPUs (AMD EPYC).", "Together these used 38 vCPU-minutes."]}}